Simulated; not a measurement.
{"formula": "C8H6Cl2O2", "space_group": "P-1", "property": "band gap under pressure", "method": {"name": "r²SCAN+rVV10, from cells of slightly less and more volume with the shape and atoms relaxed, at 0 K", "program": "dft", "known_error": "In our tests of r²SCAN on nine mostly stiff crystals without moments, the gap's dE/d ln V was on average 1.0 eV from the measured one and its dE/dP 7 meV per GPa, though a soft crystal's error per GPa can be many times that."}, "notes": ["Its molecules, chains or layers are only weakly bound to one another, so the modulus, and any slope per GPa, is rough.", "The remaining notes are on the crystal's structure and ground state.", "In a crystal of molecules, the gap in r²SCAN+rVV10 was typically 35 to 45% narrower than by G₀W₀ in our tests."], "structure": {"cell": {"a": 3.716, "b": 6.968, "c": 15.672, "alpha": 76.91, "beta": 88.74, "gamma": 82.39}, "sites": [["C", "2i", 0.0067, 0.1375, 0.1529], ["C", "2i", 0.0401, 0.7312, 0.2203], ["C", "2i", 0.103, 0.1377, 0.7283], ["C", "2i", 0.12, 0.9331, 0.7632], ["C", "2i", 0.1563, 0.0065, 0.1032], ["C", "2i", 0.1711, 0.8037, 0.1376], ["C", "2i", 0.2252, 0.2336, 0.6394], ["C", "2i", 0.2661, 0.2266, 0.4903], ["H", "2i", 0.0113, 0.7039, 0.8733], ["H", "2i", 0.0513, 0.573, 0.2469], ["H", "2i", 0.1099, 0.3723, 0.4675], ["H", "2i", 0.2071, 0.1258, 0.4505], ["H", "2i", 0.2587, 0.0633, 0.0384], ["H", "2i", 0.4465, 0.7584, 0.5105], ["O", "2i", 0.1583, 0.1376, 0.5782], ["O", "2i", 0.3603, 0.3869, 0.6244], ["Cl", "2i", 0.309, 0.7566, 0.7079], ["Cl", "2i", 0.3599, 0.6379, 0.0759]], "relaxed_in": "r²SCAN+rVV10", "starting_structure": "a measured one from the Crystallography Open Database"}, "values": {"gap_slope_with_pressure_meV_per_GPa": -101, "gap_slope_with_log_volume_eV": 1.3, "least_direct_gap_slope_with_log_volume_eV": 1.0, "hydrostatic_bulk_modulus_GPa": 12.9}, "ground_state": {"method": "r²SCAN+rVV10", "program": "dft", "energy_above_hull_meV_per_atom": 268, "band_gap_eV": 3.55, "magnetic_order": "none"}, "notes_on_the_results": {"notes": ["With 2% less and more volume (steps of 0.02 in ln V), and the shape and atoms relaxed, the pressure changes by +0.28 and −0.24 GPa, which is a bulk modulus of 12.9 GPa. Each 1% of volume changes a by 0.45%, b by 0.29% and c by 0.24%, and the angles too.", "The r²SCAN+rVV10 gap changes by −27 meV when squeezed and by +25 meV when stretched, so dE/d ln V is 1.30 eV and dE/dP is −100.8 meV per GPa.", "The least direct gap changes by −21 meV when squeezed and by +19 meV when stretched, so its dE/d ln V is 1.00 eV and its dE/dP is −77.6 meV per GPa.", "The remaining notes are on the crystal's structure and ground state.", "Its volume ends 5% smaller than in the measured structure from which it began. The calculation leaves out thermal and zero-point expansion."]}, "run_times": {"this_property": ["r²SCAN+rVV10 relaxation in a fixed cell, 11 runs (36 atoms, 100 k-points): from 12 s (2 steps) to 64 s (10 steps) on 16 vCPUs, summing to 7.7 min.", "r²SCAN+rVV10 single point with band energies, 3 runs (36 atoms, 30 k-points): from 8 s (bands at 47 k-points) to 12 s (bands at 65 k-points) on 16 vCPUs (Intel Xeon), summing to 29 s.", "Together these used 2.2 vCPU-hours."]}}